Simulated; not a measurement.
{"formula": "CoAu2Zn5", "space_group": "I4/mmm", "property": "magnetic ground state among collinear orders", "method": {"name": "r²SCAN", "program": "dft", "known_error": "On metals of V to Ni other than oxides and halides in our tests, it told rightly whether a magnet has a net moment or is an antiferromagnet in 82 of 96, made strong magnets' net moments 14% too large on average, and gave moments to 13 of 22 that have no magnetic order. Its competing phases and elements may have used any of our builds. Put on one zero, their energies agreed within 0.13 meV per atom in nine of ten, but about one magnetic run in fifty ended in another state."}, "notes": ["The moments are spins alone, and a site's is that within a sphere whose radius is about 0.4 of its atom's shortest bond.", "The values with spin–orbit coupling rest on a further run, with no atom moved and the spins started along c. All the others leave it out.", "r²SCAN puts the magnetic metals Cr, Fe and Co too low in energy beside many of their compounds, so one that has been made can seem unstable, most of all where that element is among its competing phases.", "Plain r²SCAN's moments in the antiferromagnetic metals that we tested were about right where the measured ones are large, but 1 to 2 μB too high where those are about 2 μB or less. Plain r²SCAN also gives moments, small or large, to many metals that have no magnetic order."], "caution": "Some of these results are doubtful; see the notes after them.", "values": {"magnetic_order": "antiferromagnetic", "kind_of_order_is_decided_in_this_method": true, "net_moment_μB_per_formula_unit": 0.0, "site_moments_μB": {"Co": [1.7, -1.7]}, "with_spin_orbit": {"sizes_of_spin_moments_μB": {"Co": 1.68}}, "without_it_on_the_same_k_points": {"sizes_of_spin_moments_μB": {"Co": 1.68}}, "list_of_orders": [{"order": "the ground state's order (spins opposed in all of the Co–Co pairs at 4.28 Å and half at 6.95 Å)", "energy_meV_per_magnetic_atom": -32}, {"order": "spins opposed in none of the Co–Co pairs at 4.28 Å and all at 6.95 Å", "energy_meV_per_magnetic_atom": -13.6}, {"order": "parallel spins", "energy_meV_per_magnetic_atom": 0}, {"order": "spins opposed in half of the Co–Co pairs at 4.28 Å and half at 6.95 Å", "energy_meV_per_magnetic_atom": 19.9}]}, "structure": {"cell": {"a": 4.282, "c": 12.502}, "sites": [["Co", "2a", 0, 0, 0], ["Au", "4e", 0, 0, 0.2408], ["Zn", "2b", 0, 0, 0.5], ["Zn", "8g", 0, 0.5, 0.1146]], "relaxed_in": "r²SCAN", "starting_structure": "a guess, made by putting other elements into a known structure and scaling its cell"}, "ground_state": {"method": "r²SCAN", "program": "dft", "energy_above_hull_meV_per_atom": 63}, "notes_on_the_results": {"notes": ["By their coarse meshes of k-points, the list's energies can be several meV off.", "The crystal's relaxation moved far from the starting structure.", "Spins are opposed in all of the Co–Co pairs at 4.28 Å and in none at 6.06 Å. The spins form alternating (110) layers, 3.0 Å apart.", "This is the lowest state found from 13 collinear starts. The list's distances and energies, per Co, are from rougher runs with fewer k-points, on one structure close to the final one. With the two compared states relaxed and with the full k-points, this state lies 32 meV per Co below parallel spins.", "In its magnetic order, a distortion strains the crystal by up to 0.2%, which is averaged out in the structure that is given."]}}